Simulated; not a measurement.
{"formula": "SrLaO2I", "space_group": "Cmcm", "property": "band gap under pressure", "method": {"name": "r²SCAN+rVV10, from cells of slightly less and more volume with the shape and atoms relaxed, at 0 K", "program": "dft", "known_error": "In our tests of r²SCAN on nine mostly stiff crystals without moments, the gap's dE/d ln V was on average 1.0 eV from the measured one and its dE/dP 7 meV per GPa, though a soft crystal's error per GPa can be many times that."}, "notes": ["The slopes leave out spin–orbit coupling, which can change them.", "The remaining notes are on the crystal's structure and ground state.", "The gap in r²SCAN+rVV10 is typically 20 to 30% too narrow, by our tests."], "caution": "The crystal's structure or ground state is in some doubt; see the notes after the results.", "values": {"gap_slope_with_pressure_meV_per_GPa": -50.9, "gap_slope_with_log_volume_eV": 1.9, "least_direct_gap_slope_with_log_volume_eV": 1.94, "hydrostatic_bulk_modulus_GPa": 37.3}, "structure": {"cell": {"a": 5.979, "b": 13.464, "c": 5.952}, "sites": [["Sr", "4c", 0, 0.0826, 0.25], ["La", "4c", 0, 0.4222, 0.25], ["O", "8e", 0.2629, 0, 0], ["I", "4c", 0, 0.7517, 0.25]], "relaxed_in": "r²SCAN+rVV10", "starting_structure": "a calculated one, made by putting other elements into a structure from the Materials Project or the Crystallography Open Database and relaxing it with the learned potential PET-OMat"}, "ground_state": {"method": "r²SCAN+rVV10", "program": "dft", "energy_above_hull_meV_per_atom": 0, "band_gap_eV": 3.78, "band_gap_with_spin_orbit_eV": 3.73, "magnetic_order": "none"}, "notes_on_the_results": {"notes": ["With 2% less and more volume (steps of 0.02 in ln V), and the shape and atoms relaxed, the pressure changes by +0.78 and −0.71 GPa, which is a bulk modulus of 37.3 GPa. Each 1% of volume changes a by 0.21%, b by 0.61% and c by 0.19%.", "The r²SCAN+rVV10 gap changes by −34 meV when squeezed and by +42 meV when stretched, so dE/d ln V is 1.90 eV and dE/dP is −50.9 meV per GPa.", "The least direct gap changes by −35 meV when squeezed and by +42 meV when stretched, so its dE/d ln V is 1.94 eV and its dE/dP is −51.9 meV per GPa.", "The remaining notes are on the crystal's structure and ground state.", "Learned potentials relaxed some other structures of this formula and put them higher, and DFT didn't calculate them, so one may still be lower."]}, "run_times": {"this_property": ["r²SCAN+rVV10 relaxation in a fixed cell, 6 runs (10 atoms, 160 k-points): from 8 s (1 step) to 21 s (3 steps) on 16 vCPUs, summing to 90 s.", "r²SCAN+rVV10 single point with band energies, 3 runs (10 atoms, 36 k-points, bands at 36 k-points): 11 to 16 s each on 4 vCPUs (Intel Xeon), summing to 43 s.", "Together these used 27 vCPU-minutes."]}}